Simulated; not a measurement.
{"material": "amorphous SiO₂/largely crystalline HfO₂ with an oxide layer of 75% Al and 25% La", "family": "dipole layers between amorphous silica and largely crystalline hafnia", "design": {"dopant": "Al", "codopant": "La", "share": 25}, "added_cations_1e14_per_cm2": {"Al": 5.44, "La": 1.81}, "method": "Learned potentials made this structure. NEP89 quenched the two films, and PET-MAD relaxed them, and then, with every mass set to 25 u, melted the middle of the stack at 5000 K, held it at 3200 K for 4.5 ps, cooled it to 1400 K in 9 ps and then to 100 K, and relaxed it. r²SCAN at 500 eV (PAW, Γ point, dipole correction) then relaxed it for up to 12 steps, towards 0.12 eV/Å. Atoms tagged 0 stayed where the potentials put them, and those tagged 2 moved as one body. The undoped stacks' and crystalline oxides' values were calculated beforehand in the DFT code, with the same PAW files. A threshold shift is the vacuum step of a blank, which is the same stack with a layer of HfO₂, less this stack's.", "check_against_measurements": "This method missed its check: for six elements, differences between mean shifts were 0.32 V off, where 0.25 was allowed and predicting no change gives 0.44. That supports a large change's direction, and not its size. The other quantities are unchecked. Measured with Al alone, in other stacks: +40 mV for each 10¹⁴/cm² (Suarez-Segovia et al., IEEE Electron Device Letters), and +0.12 V for 0.56 nm of its oxide (Zheng et al., IEEE Transactions on Electron Devices, 2022).", "limits": "There is no silicon channel, gate metal or fixed charge, and the layer was put at the interface by hand. The potentials have no explicit long-range electrostatics. PET-MAD's energies favour large dipoles more than r²SCAN's do, so it probably exaggerates differences between layers. The slab's free faces can set its gap. The melt's height is fixed by an assumed volume for each oxide, which the added thickness mostly repeats.", "note": "This is one small glass. Its step scatters from glass to glass by 0.6 to 1.2 V, depending on the layer, so only the mean of many is a prediction. A state's shares are as the DFT code divides it among the atoms, and another division would give other shares.", "zero_of_the_shifts": "The blank only adds HfO₂ to HfO₂, which should shift nothing, yet its vacuum step lies 0.26 ± 0.05 V from that of the stack with no layer, for an unknown cause. So the zero of these shifts is unsure by about that much, and those from the blank were mostly more negative than the measured ones. This layer's mean shift is negative from the blank and positive from the stack with no layer, so the calculation doesn't show which way it moves a threshold.", "threshold_shift_of_all_cells_V": {"mean": -0.22, "standard_error": 0.081, "cells": 126, "mean_from_the_stack_with_no_layer": 0.052}, "r2SCAN": {"vacuum_step_hafnia_less_silica_eV": -2.351, "slab_gap_eV": 3.563, "highest_filled_state_shares": {"O": 0.96, "Si": 0.02, "Hf": 0.01, "Al": 0.01, "La": 0.0}, "lowest_empty_state_shares": {"O": 0.39, "Si": 0.0, "Hf": 0.6, "Al": 0.0, "La": 0.0}, "threshold_shift_V": 1.056, "largest_force_left_eV_per_angstrom": 0.07, "dopants": {"Al": {"effective_coordination_number": 3.93, "oxygen_bond_angstrom": 1.756, "share_of_its_oxygens_on_Si": 0.45, "share_of_its_oxygens_on_Hf": 0.4}, "La": {"effective_coordination_number": 4.94, "oxygen_bond_angstrom": 2.415, "share_of_its_oxygens_on_Si": 0.3, "share_of_its_oxygens_on_Hf": 0.6}}, "Si_O_Si_bridges": 39, "oxygens_on_one_Si": 18, "O_O_bonds": 0}, "structure_from_the_learned_potentials": {"cell_angstrom": [10.5, 10.5, 29.0], "elements": "O O Si O O O O Si O O O Si O O O Si O Si Si O O O O O O O Si O Si Si O O O Si O O Si O Si O Si O O O O Si O O Si O Si O O O O Si O O Si O O Si Si O O Si Si O Si Si O O O O Hf O O O O O O O O O Hf Hf O Hf Hf O O Hf O Hf O O O Hf O Hf Hf O O O O O O Hf Hf O O O Hf Hf O O Hf O Hf O O Hf O O O Hf O O O O Hf Hf O Hf O O O Hf O O O O Hf Hf O O O Al Al O Al O Al La O O O O La O O O Al Al", "tags": "10001001100001100100101100100110101011111001100111110011100001001111001122121112221222121112211211212121222122111212121122221221111222112111212111111111111111111111", "positions_angstrom": [[6.359, 9.066, 10.084], [10.329, 9.98, 5.656], [3.38, 1.358, 6.359], [6.757, 5.049, 8.553], [0.73, 9.78, 10.202], [6.169, 8.656, 5.856], [4.841, 9.188, 8.038], [3.477, 8.832, 12.287], [4.43, 1.676, 13.213], [3.032, 5.545, 5.431], [8.821, 7.913, 5.732], [7.364, 7.682, 6.399], [7.902, 3.769, 6.584], [8.459, 7.64, 10.539], [3.393, 2.44, 10.802], [0.332, 0.782, 6.474], [10.494, 8.426, 7.764], [4.179, 2.101, 9.398], [10.331, 9.633, 8.854], [9.469, 2.91, 8.58], [9.336, 3.58, 11.062], [4.723, 3.605, 9.18], [3.788, 9.212, 10.683], [5.109, 0.808, 9.738], [10.488, 4.592, 6.876], [1.016, 7.548, 5.465], [10.353, 3.286, 9.865], [3.54, 8.05, 6.093], [9.413, 3.357, 7.02], [3.092, 2.009, 12.334], [0.15, 4.329, 13.75], [0.295, 0.471, 8.078], [0.673, 1.988, 10.359], [10.304, 8.426, 6.134], [2.469, 3.15, 13.305], [1.853, 0.997, 6.039], [1.682, 4.596, 13.465], [9.524, 7.988, 13.02], [2.445, 6.044, 16.27], [7.8, 3.654, 13.298], [0.753, 0.607, 11.182], [9.912, 2.078, 6.152], [6.963, 6.157, 6.096], [6.73, 4.14, 10.938], [0.842, 4.501, 9.352], [3.625, 4.202, 6.197], [1.872, 6.428, 7.596], [4.723, 5.854, 10.252], [7.728, 8.547, 9.435], [4.059, 7.309, 12.499], [5.737, 4.714, 9.768], [1.915, 8.761, 12.733], [3.558, 1.579, 7.966], [3.666, 2.724, 5.508], [4.853, 9.766, 18.06], [4.948, 9.68, 9.621], [6.88, 7.59, 12.697], [4.324, 0.111, 5.892], [2.386, 6.914, 6.113], [5.187, 4.408, 6.564], [7.48, 7.823, 7.999], [8.353, 7.313, 12.144], [4.714, 9.126, 6.437], [2.556, 3.998, 7.42], [1.155, 0.029, 14.998], [8.094, 4.275, 11.803], [2.153, 0.489, 16.131], [2.11, 0.742, 12.103], [6.7, 4.818, 6.942], [1.29, 4.928, 7.832], [8.618, 5.73, 12.156], [8.756, 9.779, 9.18], [6.429, 5.631, 23.505], [1.179, 8.385, 21.744], [0.222, 9.482, 13.558], [1.171, 5.657, 21.553], [1.972, 1.996, 16.703], [2.722, 1.714, 19.483], [9.227, 9.568, 15.212], [4.683, 8.387, 21.732], [4.682, 0.412, 21.547], [6.43, 0.381, 23.5], [6.506, 6.983, 19.868], [2.927, 5.632, 23.499], [9.932, 9.505, 22.042], [8.177, 1.668, 23.137], [3.035, 4.499, 19.826], [8.178, 6.917, 23.134], [1.171, 0.35, 19.447], [3.366, 5.027, 17.216], [4.694, 2.312, 18.016], [4.679, 1.67, 23.131], [4.678, 3.135, 21.742], [4.656, 0.752, 19.453], [7.817, 1.433, 17.59], [9.929, 8.07, 23.569], [9.035, 2.387, 15.277], [8.24, 0.336, 19.336], [6.427, 8.072, 23.556], [4.566, 5.872, 19.457], [4.679, 6.922, 23.126], [6.376, 0.852, 14.943], [6.427, 2.822, 23.566], [6.512, 1.646, 19.719], [1.175, 3.133, 21.741], [9.926, 5.628, 23.505], [8.185, 8.382, 21.744], [1.047, 5.79, 19.234], [9.924, 4.252, 22.034], [9.926, 2.82, 23.562], [6.193, 4.485, 19.614], [6.307, 4.056, 16.46], [8.141, 5.771, 19.413], [2.926, 4.253, 22.034], [9.979, 9.761, 19.905], [2.932, 8.071, 23.556], [3.22, 8.522, 17.977], [9.932, 0.379, 23.513], [8.187, 0.73, 15.714], [2.687, 7.046, 19.307], [2.926, 2.821, 23.561], [2.932, 9.504, 22.03], [8.184, 0.406, 21.556], [4.68, 5.657, 21.549], [7.507, 6.702, 17.497], [1.177, 1.668, 23.133], [2.933, 0.38, 23.498], [4.832, 7.213, 17.978], [8.399, 4.08, 18.196], [6.544, 9.682, 19.945], [6.616, 3.007, 18.158], [6.429, 4.253, 22.036], [8.175, 3.128, 21.742], [1.176, 6.919, 23.133], [8.693, 5.438, 15.477], [9.807, 6.845, 18.988], [8.176, 5.656, 21.552], [2.825, 3.189, 18.021], [4.954, 5.088, 12.834], [2.919, 9.699, 19.873], [1.174, 0.41, 21.552], [5.911, 6.235, 14.989], [6.436, 9.504, 22.031], [6.438, 8.368, 18.41], [0.941, 3.98, 18.211], [2.924, 7.595, 16.222], [10.029, 1.656, 19.124], [9.909, 3.331, 18.704], [9.155, 3.983, 14.523], [1.763, 10.042, 17.537], [5.55, 6.744, 13.375], [2.118, 5.366, 12.119], [4.782, 0.323, 14.37], [9.558, 7.594, 16.576], [2.318, 5.34, 14.819], [8.107, 9.382, 17.819], [4.486, 9.555, 13.291], [1.026, 6.289, 17.119], [5.574, 3.539, 14.255], [10.107, 0.344, 12.29], [9.904, 4.528, 20.03], [3.687, 0.266, 15.73], [7.061, 5.629, 16.11], [3.749, 5.761, 11.695]]}, "structure_after_r2SCAN": {"cell_angstrom": [10.5, 10.5, 29.0], "elements": "O O Si O O O O Si O O O Si O O O Si O Si Si O O O O O O O Si O Si Si O O O Si O O Si O Si O Si O O O O Si O O Si O Si O O O O Si O O Si O O Si Si O O Si Si O Si Si O O O O Hf O O O O O O O O O Hf Hf O Hf Hf O O Hf O Hf O O O Hf O Hf Hf O O O O O O Hf Hf O O O Hf Hf O O Hf O Hf O O Hf O O O Hf O O O O Hf Hf O Hf O O O Hf O O O O Hf Hf O O O Al Al O Al O Al La O O O O La O O O Al Al", "tags": "10001001100001100100101100100110101011111001100111110011100001001111001122121112221222121112211211212121222122111212121122221221111222112111212111111111111111111111", "positions_angstrom": [[6.387, 9.058, 10.091], [10.329, 9.98, 5.656], [3.38, 1.358, 6.359], [6.757, 5.049, 8.553], [0.762, 9.751, 10.179], [6.169, 8.656, 5.856], [4.841, 9.188, 8.038], [3.542, 8.715, 12.222], [4.506, 1.499, 13.105], [3.032, 5.545, 5.431], [8.821, 7.913, 5.732], [7.364, 7.682, 6.399], [7.902, 3.769, 6.584], [8.47, 7.58, 10.508], [3.417, 2.39, 10.781], [0.332, 0.782, 6.474], [10.494, 8.426, 7.764], [4.207, 2.085, 9.374], [10.331, 9.633, 8.854], [9.469, 2.91, 8.58], [9.375, 3.521, 11.053], [4.723, 3.605, 9.18], [3.826, 9.163, 10.647], [5.143, 0.796, 9.72], [10.488, 4.592, 6.876], [1.016, 7.548, 5.465], [10.383, 3.263, 9.844], [3.54, 8.05, 6.093], [9.413, 3.357, 7.02], [3.15, 1.886, 12.285], [0.229, 4.15, 13.654], [0.295, 0.471, 8.078], [0.715, 1.968, 10.337], [10.304, 8.426, 6.134], [2.605, 3.019, 13.311], [1.853, 0.997, 6.039], [1.761, 4.436, 13.395], [9.612, 7.842, 12.957], [2.561, 5.883, 16.17], [7.849, 3.507, 13.24], [0.769, 0.581, 11.142], [9.912, 2.078, 6.152], [6.963, 6.157, 6.096], [6.742, 4.022, 10.898], [0.857, 4.491, 9.354], [3.625, 4.202, 6.197], [1.872, 6.428, 7.596], [4.786, 5.843, 10.242], [7.745, 8.529, 9.432], [4.106, 7.196, 12.459], [5.766, 4.681, 9.757], [1.98, 8.646, 12.635], [3.558, 1.579, 7.966], [3.666, 2.724, 5.508], [4.954, 9.558, 17.922], [4.984, 9.667, 9.603], [6.941, 7.576, 12.714], [4.324, 0.111, 5.892], [2.386, 6.914, 6.113], [5.187, 4.408, 6.564], [7.48, 7.823, 7.999], [8.382, 7.238, 12.105], [4.714, 9.126, 6.437], [2.556, 3.998, 7.42], [1.274, -0.121, 14.858], [8.102, 4.174, 11.76], [2.257, 0.312, 16.007], [2.126, 0.662, 12.065], [6.7, 4.818, 6.942], [1.29, 4.928, 7.832], [8.558, 5.644, 12.128], [8.766, 9.773, 9.21], [6.519, 5.389, 23.334], [1.269, 8.143, 21.573], [0.296, 9.374, 13.431], [1.261, 5.416, 21.382], [2.036, 1.808, 16.593], [2.806, 1.504, 19.342], [9.37, 9.409, 15.118], [4.773, 8.145, 21.561], [4.772, 0.17, 21.376], [6.52, 0.139, 23.329], [6.594, 6.755, 19.728], [3.017, 5.391, 23.327], [10.022, 9.263, 21.87], [8.267, 1.426, 22.966], [3.122, 4.262, 19.686], [8.268, 6.675, 22.963], [1.259, 0.145, 19.276], [3.476, 4.85, 17.113], [4.776, 2.106, 17.863], [4.769, 1.428, 22.96], [4.768, 2.894, 21.571], [4.746, 0.546, 19.289], [7.918, 1.219, 17.439], [10.019, 7.828, 23.398], [9.158, 2.206, 15.174], [8.338, 0.102, 19.16], [6.517, 7.831, 23.385], [4.65, 5.644, 19.288], [4.769, 6.68, 22.955], [6.485, 0.694, 14.817], [6.517, 2.58, 23.394], [6.601, 1.42, 19.554], [1.265, 2.891, 21.57], [10.016, 5.386, 23.334], [8.275, 8.14, 21.573], [1.124, 5.586, 19.094], [10.014, 4.01, 21.863], [10.016, 2.578, 23.391], [6.289, 4.253, 19.445], [6.385, 3.856, 16.305], [8.229, 5.537, 19.25], [3.016, 4.011, 21.863], [10.075, 9.542, 19.734], [3.022, 7.83, 23.384], [3.323, 8.315, 17.856], [10.022, 0.138, 23.342], [8.293, 0.553, 15.569], [2.796, 6.815, 19.183], [3.016, 2.58, 23.39], [3.022, 9.263, 21.859], [8.274, 0.164, 21.385], [4.77, 5.415, 21.378], [7.597, 6.469, 17.376], [1.267, 1.427, 22.962], [3.023, 0.139, 23.327], [4.924, 7.01, 17.843], [8.488, 3.851, 18.03], [6.656, 9.452, 19.789], [6.707, 2.784, 17.991], [6.519, 4.012, 21.865], [8.265, 2.887, 21.57], [1.266, 6.677, 22.962], [8.775, 5.245, 15.365], [9.889, 6.621, 18.867], [8.266, 5.414, 21.381], [2.916, 2.989, 17.898], [5.032, 5.011, 12.781], [3.0, 9.477, 19.715], [1.264, 0.168, 21.381], [5.991, 6.153, 14.94], [6.526, 9.263, 21.86], [6.535, 8.139, 18.267], [1.033, 3.801, 18.038], [3.056, 7.421, 16.085], [10.134, 1.442, 18.94], [10.01, 3.115, 18.503], [9.236, 3.793, 14.418], [1.876, 9.841, 17.384], [5.614, 6.676, 13.335], [2.19, 5.201, 12.053], [4.888, 0.177, 14.273], [9.63, 7.385, 16.38], [2.384, 5.189, 14.734], [8.191, 9.158, 17.651], [4.569, 9.394, 13.238], [1.147, 6.149, 17.014], [5.578, 3.385, 14.12], [10.126, 0.287, 12.251], [9.995, 4.28, 19.859], [3.804, 0.136, 15.636], [7.136, 5.432, 15.98], [3.802, 5.664, 11.658]]}, "run_times": ["melt and quench of 2 cells with the learned potential PET-MAD, 64 runs (164 atoms): 3,128 to 5,920 s each on 4 vCPUs (AMD EPYC).", "r²SCAN relaxation, 128 runs (164 atoms): 128 to 1,549 s each on 16 vCPUs (AMD EPYC, Intel Xeon).", "HSE06 single point, 4 runs (164 atoms): 584 to 747 s each on 16 vCPUs (Intel Xeon)."]}